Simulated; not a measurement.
{"material": "amorphous SiO₂/largely crystalline HfO₂ with an oxide layer of 75% Al and 25% Pb", "family": "dipole layers between amorphous silica and largely crystalline hafnia", "design": {"dopant": "Pb", "codopant": "Al", "share": 75}, "added_cations_1e14_per_cm2": {"Al": 5.44, "Pb": 1.81}, "method": "Learned potentials made this structure. NEP89 quenched the two films, and PET-MAD relaxed them, and then, with every mass set to 25 u, melted the middle of the stack at 5000 K, held it at 3200 K for 4.5 ps, cooled it to 1400 K in 9 ps and then to 100 K, and relaxed it. r²SCAN at 500 eV (PAW, Γ point, dipole correction) then relaxed it for up to 12 steps, towards 0.12 eV/Å. Atoms tagged 0 stayed where the potentials put them, and those tagged 2 moved as one body. The undoped stacks' and crystalline oxides' values were calculated beforehand in the DFT code, with the same PAW files. A threshold shift is the vacuum step of a blank, which is the same stack with a layer of HfO₂, less this stack's.", "check_against_measurements": "This method missed its check: for six elements, differences between mean shifts were 0.32 V off, where 0.25 was allowed and predicting no change gives 0.44. That supports a large change's direction, and not its size. The other quantities are unchecked. Measured with Al alone, in other stacks: +40 mV for each 10¹⁴/cm² (Suarez-Segovia et al., IEEE Electron Device Letters), and +0.12 V for 0.56 nm of its oxide (Zheng et al., IEEE Transactions on Electron Devices, 2022). No measured shift was compared for Pb.", "limits": "There is no silicon channel, gate metal or fixed charge, and the layer was put at the interface by hand. The potentials have no explicit long-range electrostatics. PET-MAD's energies favour large dipoles more than r²SCAN's do, so it probably exaggerates differences between layers. The slab's free faces can set its gap. The melt's height is fixed by an assumed volume for each oxide, which the added thickness mostly repeats.", "note": "This is one small glass. Its step scatters from glass to glass by 0.6 to 1.2 V, depending on the layer, so only the mean of many is a prediction. A state's shares are as the DFT code divides it among the atoms, and another division would give other shares.", "zero_of_the_shifts": "The blank only adds HfO₂ to HfO₂, which should shift nothing, yet its vacuum step lies 0.26 ± 0.05 V from that of the stack with no layer, for an unknown cause. So the zero of these shifts is unsure by about that much, and those from the blank were mostly more negative than the measured ones. This layer's mean shift is negative from the blank and positive from the stack with no layer, so the calculation doesn't show which way it moves a threshold.", "threshold_shift_of_all_cells_V": {"mean": -0.208, "standard_error": 0.081, "cells": 128, "mean_from_the_stack_with_no_layer": 0.057}, "r2SCAN": {"vacuum_step_hafnia_less_silica_eV": -3.082, "slab_gap_eV": 2.651, "highest_filled_state_shares": {"Si": 0.02, "O": 0.85, "Hf": 0.01, "Pb": 0.12, "Al": 0.01}, "lowest_empty_state_shares": {"Si": 0.0, "O": 0.43, "Hf": 0.56, "Pb": 0.0, "Al": 0.0}, "threshold_shift_V": 1.609, "largest_force_left_eV_per_angstrom": 0.104, "dopants": {"Al": {"effective_coordination_number": 3.99, "oxygen_bond_angstrom": 1.788, "share_of_its_oxygens_on_Si": 0.35, "share_of_its_oxygens_on_Hf": 0.6}, "Pb": {"effective_coordination_number": 2.67, "oxygen_bond_angstrom": 2.274, "share_of_its_oxygens_on_Si": 0.17, "share_of_its_oxygens_on_Hf": 0.83}}, "Si_O_Si_bridges": 40, "oxygens_on_one_Si": 16, "O_O_bonds": 0}, "structure_from_the_learned_potentials": {"cell_angstrom": [10.5, 10.5, 29.0], "elements": "Si Si O O O O O Si O O Si O O O Si O O O Si O O Si Si O O O O Si O O O O Si O Si O Si O Si O O O O O Si O Si Si Si O O Si Si O O O O O O Si O O O O O Si O Si Si O Si O O O O Hf O Hf Hf Hf O O O O O O Hf Hf Hf O O O Hf Hf Hf O O O O O Hf O O O O Hf Hf O O Hf O Hf O O O Hf Hf O O O Hf Hf O O Hf O Hf Hf O Hf O Hf O O O O O O O O O O O O O O Pb Al Al O O O Al Al O O O Pb O Al Al O O", "tags": "0001110101000000110010010001101100011110110111111000000001011011000101102221221221121121121221121121222211112222121212121211112221221111111122221111111111111111111", "positions_angstrom": [[7.484, 8.54, 6.376], [7.099, 0.85, 6.364], [1.597, 6.34, 6.034], [5.084, 9.291, 11.663], [5.61, 4.157, 12.242], [8.705, 9.866, 12.022], [4.735, 9.194, 9.042], [1.611, 7.816, 11.197], [6.748, 2.186, 5.498], [0.415, 0.502, 11.044], [2.865, 2.581, 6.501], [6.34, 3.605, 7.609], [8.898, 7.745, 6.423], [1.711, 3.65, 6.064], [1.023, 4.974, 6.675], [5.766, 0.5, 7.264], [2.988, 5.174, 14.217], [8.308, 4.561, 12.314], [5.43, 6.338, 6.14], [4.28, 2.982, 5.861], [5.644, 1.063, 12.521], [6.027, 9.98, 8.515], [9.657, 0.68, 8.195], [10.081, 2.873, 11.584], [5.428, 6.012, 7.755], [2.886, 7.628, 7.99], [1.308, 4.886, 8.277], [5.08, 4.936, 10.914], [1.66, 6.426, 10.36], [9.919, 5.189, 6.483], [6.459, 0.243, 9.9], [4.142, 1.267, 10.359], [6.574, 5.019, 8.391], [10.076, 2.051, 8.989], [5.82, 3.424, 6.068], [1.856, 2.57, 10.381], [5.319, 0.316, 11.105], [5.947, 1.545, 15.661], [3.987, 9.593, 16.91], [6.456, 7.503, 5.71], [4.935, 8.43, 17.681], [9.937, 5.078, 10.26], [7.07, 8.876, 7.924], [0.406, 5.13, 12.749], [6.896, 4.731, 13.062], [6.408, 4.922, 9.96], [9.826, 4.468, 11.778], [7.609, 9.849, 18.711], [9.805, 9.802, 10.856], [3.097, 2.569, 8.1], [2.08, 8.963, 5.904], [1.762, 10.338, 6.735], [2.645, 7.499, 6.386], [8.332, 1.097, 7.384], [2.472, 10.2, 8.178], [7.482, 9.965, 5.564], [10.321, 6.966, 8.434], [2.594, 8.823, 10.406], [4.007, 6.961, 5.696], [0.558, 5.832, 9.37], [1.995, 7.536, 12.72], [2.395, 1.121, 5.98], [9.348, 10.015, 9.294], [3.983, 3.976, 10.2], [0.201, 0.15, 7.064], [9.241, 6.435, 7.313], [7.943, 5.784, 8.004], [0.35, 2.013, 10.464], [3.154, 8.936, 8.912], [0.102, 8.401, 11.06], [3.331, 2.549, 9.722], [5.884, 4.93, 5.412], [5.526, 4.301, 21.572], [5.528, 7.802, 21.565], [8.054, 0.808, 21.766], [9.865, 6.482, 16.303], [8.051, 7.806, 21.763], [4.27, 0.802, 23.149], [5.223, 2.513, 17.276], [9.519, 4.304, 23.161], [2.8, 7.798, 21.756], [6.683, 6.386, 13.156], [1.054, 2.437, 20.014], [0.279, 0.814, 21.568], [9.389, 1.925, 15.842], [7.224, 6.135, 19.887], [4.271, 4.3, 23.154], [5.8, 0.034, 14.226], [6.098, 6.757, 18.072], [5.56, 2.554, 23.529], [8.078, 5.674, 17.513], [0.275, 4.302, 21.578], [9.52, 7.805, 23.15], [2.42, 4.887, 16.24], [7.913, 4.232, 18.982], [3.12, 2.548, 23.584], [0.507, 4.677, 17.188], [2.721, 4.075, 18.448], [0.311, 9.556, 23.512], [7.7, 0.053, 14.831], [1.688, 9.552, 22.045], [0.277, 7.8, 21.567], [2.804, 0.805, 21.758], [3.121, 9.55, 23.57], [4.48, 6.47, 19.413], [9.543, 1.526, 19.894], [4.172, 4.461, 19.693], [7.472, 0.46, 17.605], [8.37, 6.06, 23.582], [9.523, 0.806, 23.152], [5.53, 0.812, 21.57], [1.684, 2.552, 22.058], [9.603, 3.042, 18.601], [5.559, 9.553, 23.516], [5.736, 4.5, 18.436], [6.936, 6.054, 22.054], [4.488, 0.337, 19.774], [8.051, 4.305, 21.775], [4.44, 0.506, 17.741], [3.121, 6.055, 23.58], [2.861, 7.611, 18.747], [6.938, 9.556, 22.053], [3.06, 9.5, 19.964], [9.078, 10.086, 19.454], [9.168, 7.29, 19.574], [7.678, 2.455, 20.047], [4.268, 7.799, 23.144], [1.683, 6.049, 22.057], [8.372, 9.555, 23.581], [0.792, 4.295, 19.187], [0.31, 6.056, 23.528], [6.936, 2.556, 22.06], [4.585, 2.374, 19.44], [4.235, 9.938, 15.375], [5.964, 8.499, 13.942], [6.407, 9.928, 19.831], [1.787, 6.075, 19.921], [10.345, 7.456, 18.062], [1.006, 6.416, 15.248], [8.62, 7.606, 15.174], [8.372, 2.554, 23.588], [5.559, 6.053, 23.521], [0.312, 2.552, 23.531], [2.8, 4.301, 21.772], [2.531, 9.116, 17.376], [9.152, 4.732, 15.45], [9.611, 9.835, 14.046], [6.95, 7.268, 14.714], [5.461, 7.705, 12.341], [7.657, 8.227, 18.386], [4.72, 6.46, 11.319], [6.784, 4.084, 14.504], [7.76, 1.398, 16.103], [10.269, 3.394, 15.846], [3.998, 3.488, 16.154], [6.276, 6.28, 16.046], [1.391, 3.271, 15.243], [3.232, 3.008, 13.899], [9.571, 5.386, 19.663], [1.588, 6.088, 13.601], [7.43, 4.679, 16.008], [7.237, 3.181, 17.076], [3.027, 6.474, 17.192]]}, "structure_after_r2SCAN": {"cell_angstrom": [10.5, 10.5, 29.0], "elements": "Si Si O O O O O Si O O Si O O O Si O O O Si O O Si Si O O O O Si O O O O Si O Si O Si O Si O O O O O Si O Si Si Si O O Si Si O O O O O O Si O O O O O Si O Si Si O Si O O O O Hf O Hf Hf Hf O O O O O O Hf Hf Hf O O O Hf Hf Hf O O O O O Hf O O O O Hf Hf O O Hf O Hf O O O Hf Hf O O O Hf Hf O O Hf O Hf Hf O Hf O Hf O O O O O O O O O O O O O O Pb Al Al O O O Al Al O O O Pb O Al Al O O", "tags": "0001110101000000110010010001101100011110110111111000000001011011000101102221221221121121121221121121222211112222121212121211112221221111111122221111111111111111111", "positions_angstrom": [[7.484, 8.54, 6.376], [7.099, 0.85, 6.364], [1.597, 6.34, 6.034], [5.084, 9.508, 11.761], [5.456, 4.294, 12.195], [8.631, 9.826, 11.982], [4.735, 9.194, 9.042], [1.584, 7.847, 11.162], [6.748, 2.186, 5.498], [0.345, 0.518, 11.077], [2.865, 2.581, 6.501], [6.34, 3.605, 7.609], [8.898, 7.745, 6.423], [1.711, 3.65, 6.064], [1.023, 4.974, 6.675], [5.766, 0.5, 7.264], [2.905, 5.223, 14.085], [8.203, 4.562, 12.199], [5.43, 6.338, 6.14], [4.28, 2.982, 5.861], [5.739, 1.292, 12.418], [6.027, 9.98, 8.515], [9.657, 0.68, 8.195], [10.049, 2.896, 11.587], [5.428, 6.012, 7.755], [2.886, 7.628, 7.99], [1.308, 4.886, 8.277], [4.979, 5.058, 10.84], [1.638, 6.437, 10.362], [9.919, 5.189, 6.483], [6.467, 0.286, 9.868], [4.154, 1.384, 10.328], [6.574, 5.019, 8.391], [10.076, 2.051, 8.989], [5.82, 3.424, 6.068], [1.829, 2.571, 10.4], [5.348, 0.49, 11.056], [5.873, 1.633, 15.481], [3.86, 9.735, 16.68], [6.456, 7.503, 5.71], [4.821, 8.576, 17.426], [9.908, 5.067, 10.208], [7.07, 8.876, 7.924], [0.277, 5.206, 12.704], [6.804, 4.813, 12.945], [6.348, 4.964, 9.955], [9.744, 4.487, 11.723], [7.469, 9.982, 18.545], [9.761, 9.803, 10.842], [3.097, 2.569, 8.1], [2.08, 8.963, 5.904], [1.762, 10.338, 6.735], [2.645, 7.499, 6.386], [8.332, 1.097, 7.384], [2.472, 10.2, 8.178], [7.482, 9.965, 5.564], [10.321, 6.966, 8.434], [2.593, 8.847, 10.406], [4.007, 6.961, 5.696], [0.551, 5.831, 9.359], [1.976, 7.602, 12.686], [2.395, 1.121, 5.98], [9.332, 10.014, 9.281], [3.871, 4.095, 10.151], [0.201, 0.15, 7.064], [9.241, 6.435, 7.313], [7.943, 5.784, 8.004], [0.316, 2.023, 10.473], [3.154, 8.936, 8.912], [0.075, 8.414, 11.03], [3.288, 2.63, 9.706], [5.884, 4.93, 5.412], [5.36, 4.469, 21.378], [5.362, 7.97, 21.371], [7.888, 0.976, 21.572], [9.78, 6.589, 16.149], [7.885, 7.974, 21.569], [4.104, 0.97, 22.955], [5.156, 2.612, 17.078], [9.353, 4.472, 22.967], [2.634, 7.966, 21.562], [6.657, 6.482, 13.006], [0.894, 2.594, 19.834], [0.113, 0.982, 21.374], [9.271, 2.035, 15.666], [7.066, 6.313, 19.713], [4.105, 4.468, 22.961], [5.725, 0.082, 14.012], [5.947, 6.904, 17.888], [5.394, 2.722, 23.335], [7.999, 5.832, 17.367], [0.109, 4.47, 21.384], [9.354, 7.973, 22.956], [2.322, 4.967, 16.093], [7.776, 4.412, 18.828], [2.954, 2.716, 23.39], [0.38, 4.822, 17.037], [2.572, 4.218, 18.298], [0.145, 9.724, 23.318], [7.602, 0.077, 14.709], [1.522, 9.72, 21.851], [0.112, 7.968, 21.373], [2.638, 0.973, 21.565], [2.955, 9.718, 23.376], [4.327, 6.641, 19.23], [9.395, 1.672, 19.669], [4.052, 4.624, 19.49], [7.409, 0.644, 17.48], [8.204, 6.228, 23.389], [9.357, 0.974, 22.959], [5.364, 0.98, 21.376], [1.518, 2.72, 21.864], [9.46, 3.217, 18.43], [5.393, 9.721, 23.323], [5.611, 4.68, 18.256], [6.77, 6.222, 21.86], [4.33, 0.502, 19.565], [7.885, 4.473, 21.581], [4.322, 0.629, 17.548], [2.955, 6.223, 23.387], [2.691, 7.752, 18.53], [6.772, 9.724, 21.859], [2.901, 9.67, 19.768], [8.92, 10.171, 19.345], [9.033, 7.47, 19.374], [7.551, 2.614, 19.873], [4.102, 7.967, 22.95], [1.517, 6.217, 21.863], [8.206, 9.723, 23.387], [0.646, 4.463, 19.012], [0.144, 6.224, 23.335], [6.77, 2.724, 21.866], [4.473, 2.53, 19.25], [4.091, 10.125, 15.154], [5.83, 8.53, 13.901], [6.253, 10.074, 19.643], [1.628, 6.246, 19.741], [10.256, 7.621, 17.904], [0.929, 6.496, 15.123], [8.545, 7.705, 15.023], [8.206, 2.722, 23.394], [5.393, 6.221, 23.327], [0.146, 2.72, 23.338], [2.634, 4.469, 21.578], [2.406, 9.258, 17.162], [9.049, 4.847, 15.305], [9.552, 9.863, 13.986], [6.884, 7.335, 14.578], [5.39, 7.812, 12.262], [7.512, 8.379, 18.178], [4.653, 6.604, 11.212], [6.688, 4.186, 14.394], [7.659, 1.473, 15.898], [10.157, 3.5, 15.674], [3.91, 3.583, 16.006], [6.185, 6.368, 15.898], [1.296, 3.365, 15.138], [3.164, 3.061, 13.753], [9.43, 5.57, 19.514], [1.509, 6.141, 13.489], [7.337, 4.796, 15.873], [7.133, 3.329, 16.947], [2.936, 6.586, 17.021]]}, "run_times": ["melt and quench of 2 cells with the learned potential PET-MAD, 64 runs (163 atoms): 2,264 to 5,360 s each on 4 vCPUs (AMD EPYC, Intel Xeon).", "r²SCAN relaxation, 128 runs (163 atoms): 98 to 851 s each on 16 vCPUs (AMD EPYC, Intel Xeon).", "HSE06 single point, 4 runs (163 atoms): 408 to 839 s each on 16 vCPUs (AMD EPYC, Intel Xeon)."]}